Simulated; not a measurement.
{"formula": "Cu3NbSe3S", "space_group": "R3m", "property": "band gap under pressure", "method": {"name": "r²SCAN, from cells of slightly less and more volume with the shape and atoms relaxed, at 0 K", "program": "dft", "known_error": "In our tests of r²SCAN on nine mostly stiff crystals without moments, the gap's dE/d ln V was on average 1.0 eV from the measured one and its dE/dP 7 meV per GPa, though a soft crystal's error per GPa can be many times that."}, "notes": ["The remaining notes are on the crystal's structure and ground state.", "r²SCAN puts Cu's and Ag's filled d levels too high, so such a compound's gap is typically 0.6 to 1.1 eV too narrow, and can close."], "caution": "Some of these results are doubtful; see the notes after them.", "structure": {"cell": {"a": 7.883, "c": 9.884}, "sites": [["Cu", "9b", 0.1635, 0.8365, 0], ["Nb", "3a", 0, 0, 0.1702], ["Se", "9b", 0.1693, 0.8307, 0.2502], ["S", "3a", 0, 0, 0.9359]], "relaxed_in": "r²SCAN", "starting_structure": "a calculated one from the Open Quantum Materials Database"}, "values": {"gap_slope_with_pressure_meV_per_GPa": -12.9, "gap_slope_with_log_volume_eV": 0.51, "least_direct_gap_slope_with_log_volume_eV": 0.76, "hydrostatic_bulk_modulus_GPa": 39.7}, "ground_state": {"method": "r²SCAN", "program": "dft", "energy_above_hull_meV_per_atom": 0, "band_gap_eV": 1.57, "magnetic_order": "none"}, "notes_on_the_results": {"notes": ["With 2% less and more volume (steps of 0.02 in ln V), and the shape and atoms relaxed, the pressure changes by +0.83 and −0.75 GPa, which is a bulk modulus of 39.7 GPa. Each 1% of volume changes a by 0.31% and c by 0.37%.", "The r²SCAN gap changes by −11 meV when squeezed and by +9 meV when stretched, so dE/d ln V is 0.51 eV and dE/dP is −12.9 meV per GPa.", "The least direct gap changes by −16 meV when squeezed and by +14 meV when stretched, so its dE/d ln V is 0.76 eV and its dE/dP is −19.2 meV per GPa.", "A slope of under 1 eV in the volume is within the method's error, so even its sign is unsure."]}, "run_times": {"this_property": ["r²SCAN relaxation in a fixed cell, 5 runs (8 atoms, 256 k-points): from 12 s (2 steps) to 23 s (5 steps) on 16 vCPUs (AMD EPYC), summing to 84 s.", "r²SCAN single point with band energies, 3 runs (8 atoms, 54 k-points, bands at 27 k-points): 14 to 15 s each on 4 vCPUs (AMD EPYC), summing to 44 s.", "Together these used 25 vCPU-minutes."]}}